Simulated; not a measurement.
{"property": "formation energy and charge levels of a defect in a 2D semiconductor or insulator", "host": "monolayer MoS₂ (2H)", "formula": "MoS2", "defect": "an adatom of Pd", "symbol": "Pd_ad", "series": ["Adatoms on monolayer MoS₂, with what is put in changing", "Monolayers with Pd as an adatom, with the host changing", "Pd_ad in monolayer MoS₂, with the biaxial strain changing"], "method": "Plane-wave PAW DFT in our DFT code, on a free-standing monolayer that repeats only in its plane, with no symmetry and no vibrations. r²SCAN+rVV10 made 89 rough relaxations in a cell of 48 sites at one k-point, from different sites, remade bonds, random moves and net spins, and from the lowest neutral shapes among 120 relaxations in the learned potential PET-MAD and in another. r²SCAN+rVV10 relaxed the lowest few at each charge in the main cell of 108 sites at Γ, and HSE06, which has no dispersion here, relaxed the lowest few of those, and each charge's shape at the next. r²SCAN+rVV10 also tried HSE06's lowest. rev-vdW-DF2 relaxed only r²SCAN+rVV10's lowest, or failing that HSE06's. Each of these three functionals has its own lattice, which is held. Forces were brought under 0.025 eV/Å. The charges from −2 to +2 were tried. The screened hybrid is a single point on HSE06's structure. It is r²SCAN with a share of exact exchange that follows the sheet's calculated screening, from 6% at short range to 100% at long range. Spin–orbit coupling is only in the values that name it, which are single points with any moment along the normal. Each listed charge's lowest state in the main cell was tested by our DFT code's search for lower electronic states. A charged cell is corrected to a lone defect by our own form of the dielectric-slab correction (after Komsa and others, Phys. Rev. X 4, 031044), with r²SCAN+rVV10's static polarisabilities and the far atoms' potentials.", "lab_check_and_known_error": "This kind missed its lab check for levels, sites and ionisation energies, and passed it for the type of doping. The levels were measured by tunnelling in Mo and W dichalcogenides on substrates, while these sheets are free, and are themselves uncertain by 0.1 to 0.35 eV. With spin–orbit shifts added, HSE06's one-electron levels missed 21 measured depths by 0.30 eV on average (14% of the gap, against a mark of 10%), mostly by being shallower, and ordered 87% of clearly different pairs rightly. Its charge transition levels missed 12 by 0.29 eV (15%), the screened hybrid's by 0.27 (14%), and both ordered only 55% rightly. HSE06 had the measured type of doping in 24 of 26 cases, and the site, shape or spin in 10 of 14, some of them measured on thicker crystals, and two hosts' ionisation energies missed by 3% on average. Before doubtful measurements were set aside those were 25 of 29, 10 of 15 and, for three hosts, 6%. No formation energy was checked against a measurement. In r²SCAN+rVV10, and mostly in Mo and W dichalcogenides, a cell about twice as large moved formation energies and levels by 0.02 eV on average (under 1% of the mean energy or gap), though a shallow carrier's can move by 0.2. In that functional VASP repeated 49 formation energies to 0.02 eV on average (0.7% of their mean size), and 99 levels to under 0.01 eV (0.3% of the gap). In 59 cases from across this kind, a search with three times the starts found an HSE06 state that was over 0.1 eV lower (4% of a typical gap) at 10 of 195 charges, by up to 0.85 eV, though at none in a Mo or W dichalcogenide.", "definitions": "A defect counts as named while its guests stay near their sites and no other atom leaves its own by most of a bond. Other defects of the same atoms, such as swaps, weren't searched in full. Charge transition levels are thermodynamic, between the lowest shapes and spins found at each charge, and include the weakly screened energy of charging a sheet in vacuum. Of the band gaps, only the screened hybrid's and G₀W₀'s have that energy too, so a level just beyond another method's edge (a negative depth) can be inside a free sheet's gap. The screened hybrid's depths can be a few tenths of an eV too large, as its gap is mostly wider than G₀W₀'s and lacks spin–orbit coupling. A substrate or a dielectric would narrow the gap, and make donors and acceptors shallower. A carrier spreads over the cell if its mean weight on the outer half of the atoms is over 60% of that on all. A charge that is only such a carrier isn't counted, and a method that doesn't hold a charge has no value for its levels. A defect that is positive at mid-gap acts as a donor, and one that is negative as an acceptor, while a neutral one may still be a deep trap. There two charges are given where a level lies within 0.1 eV, and a neutral defect's spread carrier counts as given up. The screening length is 2π times the in-plane polarisability. One-electron levels are Kohn–Sham eigenvalues above that method's valence band, aligned by the far atoms with no charge correction. They're among the ten bands on either side of the last filled one, less those that spread over the cell. Without spin or spin–orbit coupling each holds two electrons. HSE06's solid reservoirs have r²SCAN+rVV10's cells, which are scaled to its own minimum unless they hold layers, chains or molecules. In a limit that is rich in one of the host's elements, the monolayer sets the other's, and no further compound is considered. A method in which the monolayer is unstable against its elements has no such limits. Heights count from the bent sheet, and nearest atoms are in Å from the defect's middle, with z along the normal. Moments are Hirshfeld's. A small v is a vacancy.", "notes": ["HSE06 suits metals poorly, so its formation energies that rest on metallic Pd are less sure, though the levels don't rest on that. In HSE06, r²SCAN+rVV10 and rev-vdW-DF2 that metal has a cohesion of about 3.0, 4.4 and 4.0 eV an atom.", "At the charge +2, HSE06 didn't hold a further hole at the defect.", "At the charge -1, r²SCAN+rVV10 didn't hold a further electron at the defect.", "At the charge -2, r²SCAN+rVV10 didn't hold a further electron at the defect."], "host_values": {"lattice_constants_Å": {"HSE06": [3.15], "r²SCAN+rVV10": [3.172], "rev-vdW-DF2": [3.17]}, "bonds_in_HSE06_Å": {"Mo–S": [2.39]}, "band_gap_eV": {"HSE06": 2.22, "screened hybrid": 2.75, "r²SCAN+rVV10": 1.77, "rev-vdW-DF2": 1.73, "r²SCAN+rVV10 with spin–orbit coupling": 1.73, "G₀W₀ from r²SCAN, on HSE06's structure": 2.49}, "valence_band_from_the_vacuum_eV": {"HSE06": -6.38, "screened hybrid": -6.66, "r²SCAN+rVV10": -6.16, "rev-vdW-DF2": -6.16, "r²SCAN+rVV10 with spin–orbit coupling": -6.12}, "static_screening_length_in_r²SCAN+rVV10_Å": 42.2, "formation_energy_eV_per_formula_unit": {"HSE06": -2.92, "r²SCAN+rVV10": -2.78, "rev-vdW-DF2": -2.68}}, "formation_energy_when_neutral_eV": {"from fcc Pd": {"HSE06": 1.33, "r²SCAN+rVV10": 1.77, "rev-vdW-DF2": 1.68}}, "energy_released_as_the_free_neutral_atom_joins_the_sheet_eV": {"HSE06": 1.62, "r²SCAN+rVV10": 2.65, "rev-vdW-DF2": 2.34}, "charge_with_the_Fermi_level_at_mid_gap": {"HSE06": "0", "screened hybrid": "0", "r²SCAN+rVV10": "0", "rev-vdW-DF2": "0"}, "charges_stable_within_the_gap": {"HSE06": [0], "screened hybrid": [1, 0]}, "charge_transition_levels": [{"transition": "(+1/0)", "from_the_vacuum_eV": {"HSE06": -6.39, "screened hybrid": -6.42, "r²SCAN+rVV10": -6.35, "rev-vdW-DF2": -6.41, "r²SCAN+rVV10 with spin–orbit coupling": -6.34}, "above_the_valence_band_eV": {"HSE06": -0.01, "screened hybrid": 0.24, "r²SCAN+rVV10": -0.19, "rev-vdW-DF2": -0.25, "r²SCAN+rVV10 with spin–orbit coupling": -0.21}, "below_the_conduction_band_eV": {"HSE06": 2.24, "screened hybrid": 2.51, "r²SCAN+rVV10": 1.95, "rev-vdW-DF2": 1.98, "r²SCAN+rVV10 with spin–orbit coupling": 1.94}}], "agreement_of_the_methods": "HSE06, r²SCAN+rVV10 and rev-vdW-DF2 agree on the sign of the formation energy from the elements, and span 0.44 eV, or 25% of the largest. HSE06, screened hybrid, r²SCAN+rVV10 and rev-vdW-DF2 agree on its charge at mid-gap. From the vacuum, the 4 functionals' (+1/0) levels span 0.07 eV, or 3% of HSE06's gap.", "states": [{"charge": 1, "method": "HSE06", "net_spin_μB": 1, "structure": "One Pd lies 1.38 Å beyond the sheet's outer plane of atoms, in line with a site of Mo along the normal, with 3 S at 2.38 Å and 1 Mo at 2.84 Å.", "largest_moments_μB": ["Pd 0.40", "Mo 0.09", "S 0.06", "S 0.06", "S 0.06", "Mo 0.05", "Mo 0.05"], "Bader_charges_e": ["Pd +0.30"], "one_electron_levels_in_the_gap_eV": {"HSE06": ["0.56: down, empty, 35% on Mo, 33% on Pd, 32% on S"], "r²SCAN+rVV10 with spin–orbit coupling": ["0.12: empty"]}, "charge_correction_eV": 0.85, "nearest_atoms": ["Pd 0.00 0.00 2.99", "S -1.67 -0.97 1.61", "S 0.01 1.94 1.61", "S 1.68 -0.97 1.62", "Mo 0.00 0.00 0.15"]}, {"charge": 0, "method": "HSE06", "net_spin_μB": 0, "structure": "One Pd lies 1.35 Å beyond the sheet's outer plane of atoms, in line with a site of Mo along the normal, with 3 S at 2.33 Å and 1 Mo at 2.83 Å.", "Bader_charges_e": ["Pd +0.15"], "one_electron_levels_in_the_gap_eV": {"HSE06": ["0.08 (×2): filled, 48% on Mo, 26% on Pd, 26% on S", "0.15: filled, 43% on Mo, 34% on S, 23% on Pd"], "r²SCAN+rVV10 with spin–orbit coupling": ["0.06 (×4): filled", "0.18 (×2): filled"]}, "nearest_atoms": ["Pd 0.00 0.00 2.95", "S 0.00 1.93 1.64", "S -1.67 -0.97 1.64", "S 1.67 -0.97 1.64", "Mo 0.00 0.00 0.12"]}], "lowest_neutral_shapes_of_the_search": [{"method": "r²SCAN+rVV10, roughly, in the small cell", "above_the_lowest_eV": 0.0, "net_spin_μB": 0, "structure": "One Pd lies 1.30 Å beyond the sheet's outer plane of atoms, in line with a site of Mo along the normal, with 3 S at 2.31 Å and 1 Mo at 2.81 Å."}, {"method": "r²SCAN+rVV10, roughly, in the small cell", "above_the_lowest_eV": 0.37, "net_spin_μB": 0, "structure": "One Pd lies 1.50 Å beyond the sheet's outer plane of atoms, in a hollow, with 3 S at 2.37 Å."}, {"method": "r²SCAN+rVV10, roughly, in the small cell", "above_the_lowest_eV": 0.64, "net_spin_μB": 0, "structure": "One Pd lies 2.13 Å beyond the sheet's outer plane of atoms, in line with a site of S along the normal, with 1 S at 2.13 Å."}], "run_times": ["r²SCAN+rVV10 single point in our DFT code (48 atoms): 16 s on 4 vCPUs (AMD EPYC).", "r²SCAN+rVV10 rough relaxations of the search, up to eight in turn, in our DFT code, 17 runs (49 atoms): 59 to 3,428 s each on 4 vCPUs (AMD EPYC, Intel Xeon).", "relaxations with a learned potential, and not DFT (49 atoms): 11 s on one shared H100.", "relaxations with the learned potential PET-MAD, and not DFT (49 atoms): 76 s on 16 vCPUs (AMD EPYC).", "r²SCAN+rVV10 single point in our DFT code, 4 runs (108 to 109 atoms): 25 to 61 s each on 16 vCPUs (AMD EPYC).", "r²SCAN+rVV10 relaxation in our DFT code, 11 runs (109 atoms): 34 to 342 s each on 16 vCPUs (AMD EPYC, Intel Xeon).", "HSE06 single point in our DFT code (108 atoms): 13 s on one H200.", "HSE06 relaxation in our DFT code, 2 runs (109 atoms): 13 to 20 s each on one H200.", "HSE06 relaxation in our DFT code (109 atoms): 167 s on 16 vCPUs (AMD EPYC).", "HSE06 search for a lower electronic state in our DFT code (109 atoms): 217 s on one H100.", "r²SCAN+rVV10 search for a lower electronic state in our DFT code, 3 runs (109 atoms): 244 to 267 s each on 16 vCPUs (AMD EPYC, Intel Xeon).", "HSE06 search for a lower electronic state in our DFT code, 2 runs (109 atoms): 35 to 37 s each on one H200.", "screened hybrid single point in our DFT code (108 atoms): 22 s on one H200.", "screened hybrid single point with a search for a lower electronic state in our DFT code, 2 runs (109 atoms): 28 to 69 s each on one H200.", "rev-vdW-DF2 single point in our DFT code (108 atoms): 21 s on 16 vCPUs (AMD EPYC).", "rev-vdW-DF2 relaxation with a search for a lower electronic state in our DFT code, 2 runs (109 atoms): 52 to 108 s each on 16 vCPUs (AMD EPYC).", "r²SCAN+rVV10 spin–orbit single point in our DFT code (108 atoms): 10 s on one H200.", "r²SCAN+rVV10 spin–orbit single point with a search for a lower electronic state in our DFT code, 2 runs (109 atoms): 15 to 25 s each on one H200."]}